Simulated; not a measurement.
{"formula": "BiMgO2F", "space_group": "P4mm", "property": "Pockels effect", "method": {"name": "r²SCAN perturbation theory for χ⁽²⁾, the Raman tensors, the Born charges and the vibrations at Γ, in a clamped cell at 0 K and at low optical frequency", "program": "The DFT code, with our own scripts for combining those by Veithen, Gonze and Ghosez's formula", "known_error": "In our tests on ten bulk crystals with gaps over 1.5 eV in r²SCAN, a main entry was typically 16% from the measured one and 0.6 to 1.3 times it, but three or four times off against films of AlN and GaN, and other entries were rougher."}, "notes": ["r is in Voigt's notation, with x, y and z along a, b and c. Symmetry gives the entries that aren't listed, and all change sign in the inverted crystal.", "Each largest value is over all polarisations of the light and directions of the field. The field's sense, which isn't given, is the one that makes r positive, and its parts' signs follow that.", "A field E changes the refractive index n by −n³rE/2.", "Where a cation has a lone pair, as Pb, Bi and Sn can, r²SCAN can greatly overstate the polar distortion, as it did in PbTiO₃ and Sn₂P₂S₆.", "The tests that give the known error had no compound of Bi.", "The values leave out spin–orbit coupling.", "The remaining notes are on the crystal's structure and ground state.", "With spin–orbit coupling a gap in r²SCAN is usually too narrow, so it needn't be nearer the real one than the gap without."], "values": {"largest_r_pm_per_V": 3.43, "largest_n3r_pm_per_V": 18.7, "largest_n3r_over_the_permittivity_along_the_field_pm_per_V": 3.79, "of_the_largest_r": {"light_polarised": "along c", "field": "along c", "electrons_part_pm_per_V": 2.1, "ions_part_pm_per_V": 1.33, "clamped_permittivity_along_the_field": 4.93, "vibrations_that_give_most": [{"frequency_cm-1": 247, "part_pm_per_V": 0.96, "kinetic_energy": "42% on F, 33% on Mg and 22% on Bi"}, {"frequency_cm-1": 457, "part_pm_per_V": 0.58, "kinetic_energy": "64% on O and 31% on Mg"}, {"frequency_cm-1": 477, "part_pm_per_V": -0.21, "kinetic_energy": "49% on F, 27% on Mg and 21% on O"}]}, "r_pm_per_V": {"r33": 3.43, "r51": 1.69, "r13": 0.23}, "electrons_parts_pm_per_V": {"r33": 2.1, "r51": -0.91, "r13": -0.68}, "ions_parts_pm_per_V": {"r33": 1.33, "r51": 2.6, "r13": 0.91}, "refractive_indices_for_light_polarised": {"across c": 2.039, "along c": 1.758}}, "structure": {"cell": {"a": 3.836, "c": 4.833}, "sites": [["Bi", "1a", 0, 0, 0], ["Mg", "1b", 0.5, 0.5, 0.3704], ["O", "2c", 0.5, 0, 0.236], ["F", "1b", 0.5, 0.5, 0.7643]], "relaxed_in": "r²SCAN", "starting_structure": "a calculated one from the Open Quantum Materials Database"}, "ground_state": {"method": "r²SCAN", "program": "dft", "energy_above_hull_meV_per_atom": 2, "magnetic_order": "none"}, "notes_on_the_results": {"notes": ["The electrons' response keeps r²SCAN's own gap, which is about 2.7 eV on its k-mesh, though a mesh can miss the band edges. The cell is clamped, as above its acoustic resonances, so the part that a piezoelectric strain adds is left out.", "The product n³r is largest for about the same light and field as r.", "The ratio of n³r to the clamped permittivity along the field is largest for about the same light and field as r.", "The remaining notes are on the crystal's structure and ground state.", "Without spin–orbit coupling, a wide gap in r²SCAN of an oxide of Bi is typically within about 10% of the measured edge of absorption."]}, "run_times": {"this_property": ["r²SCAN DFPT Raman tensors and χ⁽²⁾ with their ground state (5 atoms, 4×4×4 k-mesh, 180-point k-mesh for the density and further k-points of its own for the field's response): 23 s on 16 vCPUs (AMD EPYC).", "r²SCAN DFPT Γ-point phonons, permittivity and Born charges with their ground state (5 atoms, 150 k-points, further k-points of its own for the field's response): 21 s on 4 vCPUs (Intel Xeon).", "Together these used 7.5 vCPU-minutes."]}}